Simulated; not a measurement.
{"formula": "Cu3AsO4", "space_group": "P-43m", "property": "surface energy and work function", "of": {"face": "(1 1 0)", "terminations": ["O, with 2 Cu at 0.22 Å beneath it as cut", "CuAsO2, with O at 1.40 Å beneath it as cut"]}, "method": {"name": "r²SCAN on a slab", "program": "dft", "known_error": "In our r²SCAN tests, work functions were 0.2 eV too low on average and up to 0.7 (37 faces of 16 crystals), and five elements' mean surface energies within 21% of measurement; compounds' are untested."}, "notes": ["The surface stress is rough: in our test on one face of a metal, it went from 0.8 to 1.9 N/m with the mesh and the thickness.", "The cut breaks 10.1 Cu–O (2.08 Å) and 3.4 As–O (1.72 Å) bonds per nm², for the two new faces together.", "The slab's two sides differ, so its energy and stress are their means, and any pair of numbers is in the order of the terminations.", "The slab is bare and stoichiometric. A learned potential (PET-OMat) chose its cut and starting positions, from which r²SCAN relaxed it, with its middle held. A reconstruction may have been missed, and no other thickness was tried.", "The remaining notes are on the crystal's structure and ground state.", "r²SCAN binds monovalent Cu in oxides too weakly against divalent Cu and the metal, by about 0.1 eV for each Cu atom in our test against measurement. So it makes Cu₂O unstable against CuO and Cu, though the real one is stable.", "r²SCAN puts Cu's and Ag's filled d levels too high, so such a compound's gap is typically 0.8 to 1.5 eV too narrow, and can close."], "caution": "Some of these results are doubtful; see the notes after them.", "structure": {"cell": {"a": 4.577}, "sites": [["Cu", "3c", 0, 0.5, 0.5], ["As", "1a", 0, 0, 0], ["O", "4e", 0.2167, 0.2167, 0.2167]], "relaxed_in": "r²SCAN", "starting_structure": "a calculated one from the Open Quantum Materials Database", "slab": {"atoms": 32, "thickness_A": 12.9, "surface_cell": {"a": 4.58, "b": 6.47, "gamma": 90.0}}}, "values": {"mean_surface_energy_J_per_m2": null, "work_function_eV": [5.81, 4.81], "mean_tensile_surface_stress_averaged_over_directions_N_per_m": 1.8, "outer_atoms_move_out_from_slab_middle_A": [{"O": 0.17}, {"Cu": -0.1, "As": 0.14, "O": -0.1}]}, "ground_state": {"method": "r²SCAN", "program": "dft", "energy_above_hull_meV_per_atom": 161, "magnetic_order": "none"}, "notes_on_the_results": {"notes": ["Relaxed in a learned potential, the crystal would itself distort in this face's cell. That may have lowered the surface energy by up to 0.13 J/m², so it isn't given as a value. The slab's free planes may have distorted too, so its other values are less sure.", "The atoms of so soft a crystal can stay where the learned potential left them, with forces under the limit, so the outer atoms' moves are unsure."]}, "run_times": {"this_property": ["The learned potential PET-OMat, first guess at the structure, which DFT may not use (8 atoms): 10 s on 4 vCPUs (AMD EPYC).", "The learned potential PET-OMat, screening and relaxations of candidate slabs, 3 runs (at most 112 atoms): from 2.0 min (1 face) to 7.3 min (9 faces) on 16 vCPUs, summing to 12 min.", "r²SCAN relaxation in a fixed cell, 4 runs (cell with vacuum): from 64 s (32 atoms, 48 k-points, 6 steps) to 5.5 min (80 atoms, 18 k-points, 7 steps) on 16 vCPUs (AMD EPYC), summing to 13 min.", "r²SCAN single point, 6 runs: from 34 s (8 atoms, 2,232 k-points) to 4.9 min (80 atoms, 36 k-points, cell with vacuum) on 16 vCPUs (AMD EPYC), summing to 15 min.", "r²SCAN single point (8 atoms, 2,268 k-points): 88 s on 4 vCPUs (AMD EPYC).", "Together these used 11 vCPU-hours.", "These runs were for 4 cuts of its faces together."]}}